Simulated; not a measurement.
{"formula": "LiTl2LuBr6", "space_group": "P2_1/c", "property": "electric field gradients and quadrupole couplings", "method": {"name": "r²SCAN+rVV10", "program": "dft", "known_error": "In our tests on 74 crystals, 83 quadrupole couplings of various elements lay typically 10% from the measured ones, and within 25% four times in five, though small ones can be far off."}, "notes": ["The gradients are for atoms at rest. Vzz is the tensor's principal value of largest size. A coupling is the size of eQVzz/h, for the isotope's tabulated quadrupole moment Q (Stone, IAEA, INDC(NDS)-0833, 2021). A site's number counts its element's sites in the structure's order.", "Spin–orbit coupling is left out, which can move the gradients at and beside Tl and Lu. In our tests it moved some heavy elements' by next to nothing, and Bi's in Bi₂Se₃ by over half.", "We haven't compared a gradient at Tl with measurement, so the known error doesn't cover it.", "The remaining notes are on the crystal's structure and ground state.", "Without spin–orbit coupling, the gap in r²SCAN+rVV10 of a halide of Tl or Pb is typically about 10% too narrow.", "With spin–orbit coupling a gap in r²SCAN+rVV10 is usually too narrow, so it needn't be nearer the real one than the gap without."], "caution": "The crystal's structure or ground state is in some doubt; see the notes after the results.", "structure": {"cell": {"a": 7.355, "b": 7.628, "c": 12.892, "beta": 124.4}, "sites": [["Li", "2a", 0, 0, 0], ["Tl", "4e", 0.2284, 0.0674, 0.7484], ["Lu", "2d", 0.5, 0, 0.5], ["Br", "4e", 0.1599, 0.2006, 0.462], ["Br", "4e", 0.2658, 0.7016, 0.4639], ["Br", "4e", 0.326, 0.0064, 0.249]], "relaxed_in": "r²SCAN+rVV10", "starting_structure": "a guess, made by putting other elements into another crystal's structure, and relaxing or resizing it with learned potentials"}, "values": {"sites": {"Li": {"Vzz_1e21_V_per_m2": -0.009, "asymmetry": 0.25, "isotope": "7Li", "quadrupole_coupling_size_MHz": 0.0086, "highest_NQR_line_MHz": 0.0043}, "Tl": {"Vzz_1e21_V_per_m2": -3.72, "asymmetry": 0.63}, "Lu": {"Vzz_1e21_V_per_m2": -1.18, "asymmetry": 0.53, "isotope": "175Lu", "quadrupole_coupling_size_MHz": 99.6, "highest_NQR_line_MHz": 20.7}, "Br1": {"Vzz_1e21_V_per_m2": 8.84, "asymmetry": 0.16, "Vzz_axis": "towards a neighbouring Lu", "isotope": "79Br", "quadrupole_coupling_size_MHz": 66.0, "highest_NQR_line_MHz": 33.1}, "Br2": {"Vzz_1e21_V_per_m2": 9.85, "asymmetry": 0.23, "Vzz_axis": "towards a neighbouring Lu", "isotope": "79Br", "quadrupole_coupling_size_MHz": 73.5, "highest_NQR_line_MHz": 37.1}, "Br3": {"Vzz_1e21_V_per_m2": 8.96, "asymmetry": 0.51, "Vzz_axis": "towards a neighbouring Lu", "isotope": "79Br", "quadrupole_coupling_size_MHz": 66.9, "highest_NQR_line_MHz": 34.9}}}, "ground_state": {"method": "r²SCAN+rVV10", "program": "dft", "energy_above_hull_meV_per_atom": 0, "magnetic_order": "none"}, "notes_on_the_results": {"notes": ["By Löwdin's projections, Br1's p orbital along the axis of Vzz holds 1.78 electrons, and the two across it 1.82 each on average; Br2's p orbital along the axis of Vzz holds 1.78 electrons, and the two across it 1.83 each on average; Br3's p orbital along the axis of Vzz holds 1.78 electrons, and the two across it 1.82 each on average. These counts move charge from anions to cations, so they compare only between sites with like neighbours, and to about 0.03 electron. In our tests an imbalance of under 0.2 electron followed the gradient poorly.", "The remaining notes are on the crystal's structure and ground state.", "The crystal's relaxation moved far from the starting structure.", "The crystal's relaxation began in space group P-1 with 20 atoms in the primitive cell, and ended within 0.03 Å of the higher symmetry of space group P2_1/c."]}, "run_times": {"this_property": ["r²SCAN+rVV10 single point with electric field gradients (20 atoms, 64 k-points): 26 s on 16 vCPUs (Intel Xeon).", "r²SCAN+rVV10 single point (20 atoms, 64 k-points): 38 s on 16 vCPUs (Intel Xeon).", "Together these used 17 vCPU-minutes."]}}